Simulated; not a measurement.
{"formula": "Rb3PaNp2Te6", "space_group": "C2/m", "property": "electric field gradients and quadrupole couplings", "method": {"name": "r²SCAN+rVV10", "program": "dft", "known_error": "In our tests on 74 crystals, none a known magnet or with a U, 83 quadrupole couplings lay typically 10% from the measured ones, but small ones can be far off, and in four salts with nearly degenerate d orbitals Fe's Mössbauer splittings were mostly 1.6 to 3 times too large."}, "notes": ["The gradients are for atoms at rest. Vzz is the tensor's principal value of largest size. A coupling is the size of eQVzz/h, for the isotope's tabulated quadrupole moment Q (Stone, IAEA, INDC(NDS)-0833, 2021). A site's number counts its element's sites in the structure's order.", "Spin–orbit coupling is left out, which can move the gradients at and beside Pa, Np and Te. In our tests it moved some heavy elements' by next to nothing, and Bi's in Bi₂Se₃ by over half.", "The gradients are those of the magnetic state, whose order, uneven filling of the orbitals or slight distortion can give a site a gradient or an asymmetry that the structure's symmetry forbids. Where it makes a site's atoms differ, the largest is given. An NQR line leaves out the hyperfine field of that order, which would split it.", "The remaining notes are on the crystal's structure and ground state.", "Few compounds of Pa have been made, so a missing competing phase is likelier than usual.", "A partly filled 5f shell has several states in r²SCAN, and a calculation can end in one that is up to 0.1 eV per atom above the lowest, with another gap and another ranking of the magnetic orders. In our tests, r²SCAN's volumes for metals with moments on uranium, plutonium or americium ran from 6% too small to 15% too large.", "The ground state's moments on protactinium and neptunium are the spins alone, without the orbital moments that spin–orbit coupling brings. The real moments on protactinium and neptunium, and their order, may be quite different, and in many such metals they vanish.", "DFT can miss strong correlation in the 5f bands of protactinium and neptunium, so the real states at the Fermi level may be quite different.", "r²SCAN+rVV10 can give a metal moments that are too large, or that the real one lacks, and can choose the wrong order."], "caution": "Some of these results are doubtful; see the notes after them.", "values": {"sites": {"Rb1": {"Vzz_1e21_V_per_m2": -3.08, "asymmetry": 0.01, "Vzz_axis": "at 45° to its shortest bond (to Te)", "isotope": "87Rb", "quadrupole_coupling_size_MHz": 9.93, "highest_NQR_line_MHz": 4.97}, "Rb2": {"Vzz_1e21_V_per_m2": -3.06, "asymmetry": 0.07, "Vzz_axis": "at 45° to its shortest bond (to Te)", "isotope": "87Rb", "quadrupole_coupling_size_MHz": 9.86, "highest_NQR_line_MHz": 4.94}, "Pa": {"Vzz_1e21_V_per_m2": null}, "Np": {"Vzz_1e21_V_per_m2": null}, "Te1": {"Vzz_1e21_V_per_m2": -1.14, "asymmetry": 0.85}, "Te2": {"Vzz_1e21_V_per_m2": 0.56, "asymmetry": 0.5}}}, "structure": {"cell": {"a": 7.944, "b": 13.698, "c": 8.866, "beta": 107.21}, "sites": [["Rb", "2a", 0, 0, 0], ["Rb", "4g", 0, 0.3325, 0], ["Pa", "2d", 0, 0.5, 0.5], ["Np", "4h", 0, 0.1678, 0.5], ["Te", "4i", 0.239, 0, 0.7076], ["Te", "8j", 0.2353, 0.3349, 0.7078]], "relaxed_in": "r²SCAN+rVV10", "starting_structure": "a calculated one from the Alexandria database"}, "ground_state": {"method": "r²SCAN+rVV10", "program": "dft", "energy_above_hull_meV_per_atom": 10, "magnetic_order": "ferromagnetic", "kind_of_order_is_decided_in_this_method": false}, "notes_on_the_results": {"notes": ["In 10²¹ V/m², Vzz comes out as −5.38 (asymmetry 0.94) at Pa and +3.32 (asymmetry 0.08) at Np. That isn't given as a value, since the f shell may be partly filled, and this calculation can't be relied on for which of its orbitals are filled.", "At Te1 and Te2, a coarser mesh of k-points may change the gradient by up to a quarter, or by 0.04 × 10²¹ V/m² where it is small.", "Where the asymmetry is near 1, Vzz's sign and axis say little.", "The remaining notes are on the crystal's structure and ground state.", "The magnetic order is undecided, since the states that were compared may fill their orbitals differently."]}, "run_times": {"this_property": ["r²SCAN+rVV10 single point with electric field gradients, 2 runs (12 atoms, spin-polarised): 6.0 min (192 k-points) and 9.4 min (448 k-points) on 16 vCPUs (Intel Xeon)."]}}